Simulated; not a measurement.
{"formula": "Ba4Rh", "space_group": "Cmce", "property": "electric field gradients and quadrupole couplings", "method": {"name": "r²SCAN+rVV10", "program": "dft", "known_error": "In our tests on 74 crystals, none a known magnet or with a U, 83 quadrupole couplings lay typically 10% from the measured ones, but small ones can be far off, and in four salts with nearly degenerate d orbitals Fe's Mössbauer splittings were mostly 1.6 to 3 times too large."}, "notes": ["The gradients are for atoms at rest. Vzz is the tensor's principal value of largest size. A coupling is the size of eQVzz/h, for the isotope's tabulated quadrupole moment Q (Stone, IAEA, INDC(NDS)-0833, 2021). A site's number counts its element's sites in the structure's order.", "The gradients are those of the magnetic state, whose order, uneven filling of the orbitals or slight distortion can give a site a gradient or an asymmetry that the structure's symmetry forbids. Where it makes a site's atoms differ, the largest is given. An NQR line leaves out the hyperfine field of that order, which would split it.", "The remaining notes are on the crystal's structure and ground state.", "r²SCAN+rVV10 can give a metal moments that are too large, or that the real one lacks, and can choose the wrong order."], "caution": "Some of these results are doubtful; see the notes after them.", "structure": {"cell": {"a": 8.806, "b": 15.556, "c": 7.432}, "sites": [["Ba", "8e", 0.25, 0.0754, 0.25], ["Ba", "8f", 0, 0.1626, 0.7939], ["Rh", "4a", 0, 0, 0]], "relaxed_in": "r²SCAN+rVV10", "starting_structure": "a calculated one from the Open Quantum Materials Database"}, "values": {"sites": {"Ba1": {"Vzz_1e21_V_per_m2": -4.53, "asymmetry": 0.24, "Vzz_axis": "at 23° to its shortest bond (to Rh)", "isotope": "137Ba", "quadrupole_coupling_size_MHz": 25.9, "highest_NQR_line_MHz": 13.1}, "Ba2": {"Vzz_1e21_V_per_m2": -1.9, "asymmetry": 0.94, "Vzz_axis": "towards a neighbouring Rh", "isotope": "137Ba", "quadrupole_coupling_size_MHz": 10.9, "highest_NQR_line_MHz": 6.18}, "Rh": {"Vzz_1e21_V_per_m2": 3.92, "asymmetry": 0.08}}}, "ground_state": {"method": "r²SCAN+rVV10", "program": "dft", "energy_above_hull_meV_per_atom": 8, "magnetic_order": "ferromagnetic", "kind_of_order_is_decided_in_this_method": false}, "notes_on_the_results": {"notes": ["At Rh, a coarser mesh of k-points may change the gradient by up to a quarter, or by 0.04 × 10²¹ V/m² where it is small.", "Where the asymmetry is near 1, Vzz's sign and axis say little.", "The remaining notes are on the crystal's structure and ground state.", "The crystal lies 8 meV per atom above another structure of this formula, one built by analogy with a form of RhSn₄, in space group P3_121.", "The magnetic order is undecided, since no order with opposed spins was tried."]}, "run_times": {"this_property": ["r²SCAN+rVV10 single point with electric field gradients, 2 runs (10 atoms, spin-polarised): 5.8 min (360 k-points) and 9.3 min (864 k-points) on 16 vCPUs (Intel Xeon)."]}}